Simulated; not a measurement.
{"formula": "NbMo3Mn8", "space_group": "P3m1", "property": "orbital make-up of the electronic states", "method": {"name": "r²SCAN, with Löwdin's projections of the states", "program": "our DFT code", "known_error": "In our tests on 61 crystals, our DFT code and VASP agreed within 0.05 eV on a centre and 1 point on a share nine times in ten, but another choice of orbitals often changes a share by 10 to 60% of itself, and typically moves a centre by 0.1 eV, or by 0.3 for an early metal's d and 0.7 for a metal's p."}, "notes": ["Our DFT code projects the states on free atoms' orbitals, made orthogonal by Löwdin's method, and our own script averages over energy, so counts and shares are approximate.", "A shell's centre is the mean energy of the middle 80% of its filled states, over all its element's atoms, and its marks are the means around their 10% and 90% points. Its count includes its share of the bonds, so a formally empty shell has one too.", "Energies are from the Fermi level, and states are counted down to −12 eV, or −17 for Nb 4d and Mo 4d. A shell may have gaps between its marks, so its centre is a mean and needn't be a level. Weight in a distant band can pull a mark far out, and the centre too.", "Densities of states are of both spins, and are converged to about 5%, except beside narrow peaks and in dips. Those at the Fermi level are averaged over about 0.1 eV, so beside a steep edge they take in its tail.", "The rest of the states lies in shells that aren't named, such as most elements' outer s, or in no orbital, as between the atoms. Most metals' empty p shells aren't projected on, so their neighbours' counts and shares take in part of that weight.", "The remaining notes are on the crystal's structure and ground state.", "r²SCAN can give a metal moments that are too large, or that the real one lacks, and can choose the wrong order."], "caution": "The crystal's structure or ground state is in some doubt; see the notes after the results.", "structure": {"cell": {"a": 4.95, "c": 7.865}, "sites": [["Nb", "1a", 0, 0, 0], ["Mo", "1a", 0, 0, 0.359], ["Mo", "1b", "1/3", "2/3", 0.5004], ["Mo", "1b", "1/3", "2/3", 0.8508], ["Mn", "1c", "2/3", "1/3", 0.4279], ["Mn", "1c", "2/3", "1/3", 0.9275], ["Mn", "3d", 0.4936, 0.5064, 0.1804], ["Mn", "3d", 0.8396, 0.1604, 0.6757]], "relaxed_in": "r²SCAN", "starting_structure": "a calculated one from the Alexandria database"}, "values": {"filled_shells": {"Nb 4d": {"electrons_per_atom": 4.4, "centre_eV": -2.21, "lower_mark_eV": -4.6, "upper_mark_eV": -0.5}, "Mo 4d": {"electrons_per_atom": 5.4, "centre_eV": -2.15, "lower_mark_eV": -4.5, "upper_mark_eV": -0.5}, "Mn 3d": {"electrons_per_atom": 5.7, "centre_eV": -2.95, "lower_mark_eV": -4.5, "upper_mark_eV": -1.0}}, "states_at_the_fermi_level_per_eV_per_atom": 0.53, "mean_states_per_eV_per_atom_in_ranges_from_the_fermi_level": {"−1.5 to 0 eV": 1.01, "−0.3 to 0 eV": 0.68, "0 to 0.3 eV": 0.83, "0 to 1.5 eV": 1.04}, "shares_at_the_fermi_level_percent": {"Mn 3d": 54, "Mo 4d": 30, "Nb 4d": 8, "the rest": 8}, "states_at_the_fermi_level_per_eV_per_atom_of_its_element": {"Nb 4d": 0.52, "Mo 4d": 0.64, "Mn 3d": 0.43}}, "ground_state": {"method": "r²SCAN", "program": "our DFT code", "energy_above_hull_meV_per_atom": 86, "magnetic_order": "antiferromagnetic"}, "notes_on_the_results": {"notes": ["Within 1.5 eV of the Fermi level the density of states, per eV and atom and averaged over about 0.1 eV, is highest (1.58) at the lower end of that range. Within 1.5 eV of the Fermi level it is lowest (0.53) at −0.05 eV.", "The remaining notes are on the crystal's structure and ground state.", "A non-collinear magnetic order, of which none was calculated, is likely to be lower.", "In its magnetic order, a distortion strains the crystal by up to 1.0% and shifts atoms by up to 0.07 Å, which is averaged out in the structure that is given."]}, "run_times": {"this_property": ["Our DFT code, r²SCAN single point with density of states (24 atoms, 140 k-points, 936-point k-mesh for the density of states, spin-polarised): 7.0 min on 16 vCPUs (AMD EPYC)."]}}